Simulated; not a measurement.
{"formula": "Cs2NaLaCl6", "space_group": "C2/m", "property": "band gap", "method": {"name": "HSE06, without phonons or spin–orbit coupling, but for the values that name the coupling", "program": "dft"}, "notes": ["Coordinates of k are in the reciprocal axes of the conventional cell."], "structure": {"cell": {"a": 13.335, "b": 7.65, "c": 7.784, "beta": 125.64}, "sites": [["Cs", "4i", 0.2517, 0, 0.7534], ["Na", "2a", 0, 0, 0], ["La", "2d", 0, 0.5, 0.5], ["Cl", "4i", 0.2476, 0, 0.2964], ["Cl", "8j", 0.0252, 0.2472, 0.7764]], "relaxed_in": "r²SCAN+rVV10", "starting_structure": "a calculated one from the Alexandria database"}, "values": {"band_gap_eV": 6.55, "gap_type": "direct", "valence_top_at": "Γ", "conduction_bottom_at": "Γ", "least_direct_gap_eV": 6.55, "band_gap_with_spin_orbit_eV": 6.49}, "ground_state": {"method": "r²SCAN+rVV10", "program": "dft", "energy_above_hull_meV_per_atom": 16, "band_gap_eV": 5.38, "magnetic_order": "none"}, "notes_on_the_results": {"notes": ["The valence bands are as high at the zone-boundary point k = (1, 0, 0), to within 0.01 eV.", "The gap with spin–orbit coupling is HSE06's, less the 0.06 eV that the coupling takes from the gap in r²SCAN on this structure."], "on_the_method": {"known_error": "In our tests on 19 halides to which it gave over 6 eV, HSE06 was 2 eV narrower than the measured gap on average."}}, "run_times": {"this_property": ["HSE06 single point with band energies (10 atoms, 16 k-points, bands at 5 k-points): 14 s on 16 vCPUs (Intel Xeon).", "r²SCAN single point, 2 runs (10 atoms): 11 s (3×3×3 k-mesh) and 26 s (5×5×5 k-mesh) on 4 vCPUs (Intel Xeon).", "r²SCAN single point with band energies (10 atoms, 3×3×3 k-mesh, bands at 85 k-points): 9 s on 16 vCPUs (Intel Xeon).", "r²SCAN single point with band energies (10 atoms, 3×3×3 k-mesh, bands at 44 k-points): 26 s on 4 vCPUs (Intel Xeon).", "r²SCAN+SOC single point with band energies (10 atoms, 3×3×3 k-mesh, with a search for the band edges over many further k-points): 12 s on 16 vCPUs (Intel Xeon).", "Together these used 14 vCPU-minutes.", "Of these, the runs added for a study of the band edges with spin–orbit coupling (methods run: r²SCAN, r²SCAN+SOC) used 9.8 vCPU-minutes.", "A calculation may also rest on runs that weren't added for it."]}}